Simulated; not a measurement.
{"material": "amorphous As₃₀S₇₀", "nominal_atomic_percent": {"As": 30.0, "S": 70.0}, "how_its_cells_were_made": "A learned potential (a NEP) cooled 6 melts of about 100 atoms (starting temperature 1200 K) at 0.7 K/ps, under 0.3 GPa, and another, PET-MAD, annealed them. VASP, in r²SCAN+rVV10 without spin, then relaxed each glass's atoms and volume at 0 K. The melts were cooled under a load, which was chosen to bring six trial glasses near their measured densities. So fast a quench leaves more disorder than a real glass has, and the composition may really crystallise or unmix.", "cell": "Number 1 of 6. One cell's values scatter about the glass's.", "atoms_in_the_cell": {"As": 30, "S": 70}, "structure": {"method": "A learned potential's quench, last relaxed in r²SCAN+rVV10 by our DFT code.", "cubic_cell_side_angstrom": 14.041, "positions_angstrom": {"As": [[9.98, 0.96, 6.55], [9.85, 5.96, 2.53], [10.63, 11.95, 10.7], [4.18, 4.56, 11.38], [9.69, 8.95, 9.3], [12.85, 11.77, 13.01], [7.41, 11.18, 10.34], [4.22, 9.72, 1.96], [1.73, 8.32, 4.93], [2.79, 7.01, 9.34], [6.78, 13.4, 3.66], [10.4, 6.22, 5.66], [13.15, 7.2, 12.33], [1.73, 9.81, 13.2], [9.39, 3.01, 0.96], [9.92, 2.92, 9.06], [1.72, 10.51, 8.76], [6.71, 3.88, 13.19], [1.59, 1.34, 9.97], [9.1, 13.44, 1.26], [12.54, 7.97, 3.55], [4.96, 3.07, 2.71], [3.25, 5.72, 5.98], [12.2, 6.72, 9.1], [13.38, 3.21, 13.99], [5.42, 6.34, 1.56], [0.71, 10.45, 2.42], [11.43, 1.56, 2.79], [12.61, 11.33, 8.14], [2.33, 0.66, 2.9]], "S": [[9.56, 9.11, 13.86], [4.4, 8.46, 8.57], [13.68, 13.33, 8.55], [3.82, 13.02, 9.85], [6.59, 11.63, 5.14], [1.38, 6.81, 6.62], [11.29, 4.94, 4.02], [2.19, 4.13, 4.73], [8.71, 12.15, 11.95], [5.48, 10.9, 11.57], [8.96, 3.85, 12.95], [0.91, 11.63, 12.09], [8.2, 4.34, 2.38], [13.98, 12.6, 2.13], [1.29, 1.01, 12.24], [1.62, 3.59, 9.55], [0.93, 6.18, 13.29], [4.05, 1.29, 1.6], [12.06, 7.81, 5.77], [11.24, 11.75, 6.36], [3.8, 2.87, 4.73], [8.95, 7.22, 4.15], [7.79, 8.93, 10.52], [3.84, 1.01, 9.63], [0.6, 7.17, 3.31], [8.89, 9.46, 7.19], [4.1, 7.93, 0.59], [11.71, 10.23, 11.75], [6.25, 6.06, 13.49], [13.94, 9.46, 0.5], [12.06, 13.45, 11.6], [6.8, 0.1, 7.02], [9.89, 6.71, 9.17], [4.73, 12.75, 11.77], [8.13, 8.28, 1.19], [11.22, 0.09, 1.06], [0.58, 0.04, 6.89], [6.13, 10.83, 1.26], [12.46, 0.31, 4.39], [9.4, 11.45, 7.23], [3.61, 3.97, 9.26], [12.22, 3.2, 8.71], [3.38, 9.71, 7.35], [10.15, 0.67, 8.84], [5.65, 12.49, 6.75], [7.59, 9.86, 2.35], [1.35, 8.67, 10.01], [0.16, 5.15, 0.83], [9.16, 3.07, 6.94], [12.68, 5.49, 10.9], [3.83, 4.69, 1.62], [10.0, 7.37, 12.95], [7.86, 1.33, 1.03], [0.22, 10.28, 7.03], [2.36, 12.02, 5.11], [12.89, 10.22, 3.69], [1.47, 2.71, 13.37], [6.37, 4.08, 10.96], [3.02, 11.08, 0.59], [12.47, 4.92, 7.67], [11.66, 6.57, 13.94], [6.5, 1.03, 5.18], [2.49, 13.29, 6.76], [3.77, 7.4, 4.49], [4.1, 6.84, 11.19], [3.53, 12.87, 3.67], [9.06, 13.18, 3.53], [12.08, 1.63, 5.92], [1.3, 13.72, 1.12], [13.39, 2.52, 2.12]]}}, "density": {"method": "The volume that VASP's r²SCAN+rVV10 gave after the learned potential's quench.", "known_error": "It was about 4% under the measured density in 32 chalcogenide glasses and films.", "g_per_cm3": 2.69}, "thermal_conductivity": {"method": "Calculated by the harmonic theory of Allen and Feldman, in r²SCAN+rVV10 without spin, by our plane-wave PAW DFT code. That relaxed the cell's atoms again at its volume, to 0.003 eV/Å, and found its force constants by perturbation theory, at 300 eV and Γ. They were interpolated to 4×4×4 wavevectors, with the long-ranged forces of the Born charges. A mode's diffusivity sums its couplings to the others by the heat flux, and we gave that sum's delta function a Gaussian's standard deviation of 0.58 meV, which is four spacings of the lower half of the modes. The modes have Bose–Einstein statistics, and the structure is frozen at every temperature. Anharmonicity, the long free paths of sound waves, any electrons' heat and a film's interfaces are left out.", "known_error": "It usually reads low, and it failed its check on changes. For about 35 chalcogenide glasses and films at room temperature, it gave a median of about 0.75 of the measured value, and 0.6 to 1.15 for eight in ten. Most bulk selenides read about 0.7, as did Ge₂Sb₂Te₅, the best-measured film, while one laboratory's films and two Te-rich glasses mostly read high. It followed the changes among bulk Ge–Ga–Se glasses, but among like tellurides it did worse than assuming none. Other temperatures are unchecked, and many such glasses soften or crystallise below 600 K.", "cautions": ["Some of these results are doubtful; see the notes after them."], "at_300_k_w_per_m_k": 0.173, "along_x_y_and_z_at_300_k_w_per_m_k": [0.173, 0.184, 0.162], "by_temperature_w_per_m_k": {"100 K": 0.145, "150 K": 0.159, "200 K": 0.167, "250 K": 0.171, "300 K": 0.173, "400 K": 0.176, "500 K": 0.177, "600 K": 0.178}, "notes_on_the_results": {"cautions": ["In this cell, some interpolated modes away from Γ are imaginary, and are left out."]}}, "dielectric_response": {"method": "Perturbation theory in r²SCAN+rVV10 by our DFT code, on one shifted k-point, with the ions' part from the harmonic modes at Γ. One soft mode can dominate that part in a cell.", "known_error": "These weren't checked against measurements, and defect levels in a quenched cell's gap can inflate them. In 99 chalcogenide cells the electronic constant was a median 6% above that of a method in VASP, and the static one 9%.", "electronic_dielectric_constant": 5.44, "static_dielectric_constant": 7.06, "mean_born_charges_e": {"As": 1.8, "S": -0.77}}, "run_times": ["r²SCAN+rVV10 relaxation, perturbation theory with a field and Allen–Feldman sums in our DFT code (100 atoms): 678 s on 16 vCPUs (AMD EPYC)."]}